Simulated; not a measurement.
{"formula": "Hf4Se", "space_group": "I-42d", "property": "plasma frequency and Fermi velocity", "method": {"name": "r²SCAN", "program": "The DFT code and BoltzTraP2 26.3.1", "known_error": "In our tests on 28 metals, its plasma frequencies missed the measured ones by 13% in the median and were mostly too high, most of all in the magnets Fe and FeSn, at 1.7 and 2.6 times the measured."}, "notes": ["BoltzTraP2 interpolated the bands from 726 irreducible k-points. The sums over the Fermi surface are at 300 K, without spin–orbit coupling. The plasma frequency is Drude's, unscreened. All electrons are taken to have one mean free path λ, which isn't calculated. Correlations that make electrons heavier are left out."], "caution": "Some of these results are doubtful; see the notes after them.", "values": {"plasma_frequency_eV": 1.44, "rms_fermi_velocity_1e5_m_per_s": 2.4, "resistivity_times_mean_free_path_1e-16_ohm_m2": 67.1, "lowest_plasma_frequency_eV": 1.21, "highest_plasma_frequency_eV": 1.82, "resistivity_times_mean_free_path_along_best_axis_1e-16_ohm_m2": 47.7, "resistivity_times_mean_free_path_along_worst_axis_1e-16_ohm_m2": 84.3}, "structure": {"cell": {"a": 8.311, "c": 6.129}, "sites": [["Hf", "16e", 0.0661, 0.1952, 0.3703], ["Se", "4a", 0, 0, 0]], "relaxed_in": "r²SCAN", "starting_structure": "a calculated one from the Alexandria database"}, "ground_state": {"method": "r²SCAN", "program": "dft", "energy_above_hull_meV_per_atom": 87, "magnetic_order": "none"}, "notes_on_the_results": {"notes": ["The plasma frequency is 1.21 eV in the ab plane and 1.82 along c, with a root mean square of 1.44. On their own k-mesh, these sums have 0.29 states per eV and atom at the Fermi level.", "The resistivity times λ is 84.3 × 10⁻¹⁶ Ω m² in the ab plane and 47.7 along c, with a harmonic mean of 67.1.", "In this method it has few carriers, whose number rests on a slight overlap of the bands, so these figures are only rough."]}, "run_times": {"this_property": ["r²SCAN single point with band energies (10 atoms, 256 k-points, bands at 42 k-points): 35 s on 4 vCPUs (AMD EPYC).", "r²SCAN single point with band energies, 6 runs (10 atoms, 256 k-points): from 24 s (bands at 120 k-points) to 66 s (bands at 726 k-points) on 16 vCPUs (AMD EPYC), summing to 3.9 min.", "BoltzTraP2, band interpolation and Boltzmann transport, 4 runs (10 atoms, 7 bands): from 3 s (42 irreducible k-points) to 9 s (726 irreducible k-points) on 4 vCPUs (AMD EPYC), summing to 19 s.", "Together these used 67 vCPU-minutes."]}}